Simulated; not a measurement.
{"formula": "LaAg2InF8", "space_group": "P2/m", "property": "surface energy and band edges", "of": {"face": "(1 0 1)", "termination": "F, with F at 0.20 Å and 2 F at 0.41 Å beneath it as cut"}, "method": {"name": "r²SCAN on a slab, with HSE06 for the band edges that are marked so", "program": "dft", "known_error": "In our tests on ten faces, ionisation energies were on average 0.4 eV off in HSE06 and 0.8 in r²SCAN, and up to 1.1 and 1.7 too low (MgO), and seven faces' affinities 0.3 and 0.4 eV off on average, and up to 0.9 and 1.2; the surface energy is untested."}, "notes": ["The band edges are the crystal's own, and leave out the face's states in the gap.", "The cut breaks 7.3 Ag–F (2.59 Å), 3.6 In–F (2.18 Å) and 3.6 La–F (2.38 Å) bonds per nm², for the two new faces together.", "The slab is bare and stoichiometric. A learned potential (PET-OMat) chose its cut and starting positions, from which r²SCAN relaxed it, with its middle held. A reconstruction may have been missed.", "The remaining notes are on the crystal's structure and ground state.", "r²SCAN puts Cu's and Ag's filled d levels too high, so such a compound's gap is typically 1 to 2 eV too narrow, and can close."], "caution": "Some of these results are doubtful; see the notes after them.", "values": {"surface_energy_J_per_m2": null, "ionisation_energy_eV": 7.14, "electron_affinity_eV": 4.94, "ionisation_energy_hse06_eV": 8.21, "electron_affinity_hse06_eV": 4.52, "gap_at_face_eV": 1.77, "filled_surface_states_above_valence_top_eV": 0.43, "tensile_surface_stress_averaged_over_directions_N_per_m": 1.7, "outer_atoms_move_out_from_slab_middle_A": {"F": 0.06}}, "structure": {"cell": {"a": 3.922, "b": 7.697, "c": 5.825, "beta": 91.8}, "sites": [["Ag", "2i", 0, 0.2724, 0], ["La", "1g", 0.5, 0, 0.5], ["In", "1h", 0.5, 0.5, 0.5], ["F", "2m", 0.0046, 0, 0.7367], ["F", "2n", 0.0265, 0.5, 0.2951], ["F", "4o", 0.4772, 0.2721, 0.7172]], "relaxed_in": "r²SCAN", "starting_structure": "a calculated one from the Alexandria database", "slab": {"atoms": 72, "thickness_A": 19.2, "surface_cell": {"a": 7.12, "b": 7.7, "gamma": 90.0}}}, "ground_state": {"method": "r²SCAN", "program": "dft", "energy_above_hull_meV_per_atom": 71, "magnetic_order": "none"}, "notes_on_the_results": {"notes": ["Relaxed in a learned potential, the crystal would itself distort in this face's cell. That may have lowered the surface energy by up to 0.04 J/m², so it isn't given as a value. The slab's free planes may have distorted too, so its other values are less sure.", "Relaxing moves F atoms by up to 1.2 Å, so the values are of a face that has rearranged, and may no longer end as it was cut.", "The surface energy isn't converged with thickness: a thinner slab gives 0.35 J/m².", "The surface stress isn't converged with thickness: a thinner slab gives 1.4 N/m."]}, "run_times": {"this_property": ["The learned potential PET-OMat, first guess at the structure, which DFT may not use (12 atoms): 6 s on 4 vCPUs (AMD EPYC).", "The learned potential PET-OMat, screening and relaxations of candidate slabs, 3 runs (at most 128 atoms): from 62 s (1 face) to 8.7 min (14 faces) on 16 vCPUs, summing to 12 min.", "r²SCAN relaxation in a fixed cell, 7 runs (cell with vacuum): from 32 s (48 atoms, 9 k-points, 10 steps) to 81 s (72 atoms, 9 k-points, 10 steps) on 16 vCPUs, summing to 5.6 min.", "r²SCAN single point, 8 runs (cell with vacuum): from 16 s (48 atoms, 9 k-points) to 41 s (72 atoms, 9 k-points) on 16 vCPUs (Intel Xeon), summing to 4.1 min.", "r²SCAN single point, 5 runs: from 12 s (12 atoms, 72 k-points) to 44 s (48 atoms, 4 k-points, cell with vacuum) on 4 vCPUs (Intel Xeon), summing to 2.3 min.", "r²SCAN single point with band energies, 3 runs (72 atoms, 9 k-points, bands at 16 k-points, cell with vacuum): 58 to 92 s each on 16 vCPUs (Intel Xeon), summing to 3.7 min.", "r²SCAN single point with band energies, 2 runs (12 atoms, bands at 1 k-point): 17 s (54 k-points) and 20 s (72 k-points) on 4 vCPUs (Intel Xeon).", "HSE06 single point with band energies (12 atoms, 72 k-points, bands at 2 k-points): 20 s on 16 vCPUs (Intel Xeon).", "HSE06 single point, 2 runs (48 atoms, 4 k-points, cell with vacuum): 91 s to 2.1 min each on 16 vCPUs (Intel Xeon).", "Together these used 8.1 vCPU-hours.", "These runs were for 4 cuts of its faces together."]}}